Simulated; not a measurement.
{"formula": "CuNiCo4Se8", "space_group": "F-43m", "property": "electric field gradients and quadrupole couplings", "method": {"name": "r²SCAN", "program": "dft", "known_error": "In our tests on 74 crystals, 83 quadrupole couplings of various elements lay typically 10% from the measured ones, and within 25% four times in five, though small ones can be far off."}, "notes": ["The gradients are for atoms at rest. Vzz is the tensor's principal value of largest size. A coupling is the size of eQVzz/h, for the isotope's tabulated quadrupole moment Q (Stone, IAEA, INDC(NDS)-0833, 2021). A site's number counts its element's sites in the structure's order."], "caution": "Some of these results are doubtful; see the notes after them.", "structure": {"cell": {"a": 9.893}, "sites": [["Cu", "4a", 0, 0, 0], ["Ni", "4c", 0.25, 0.25, 0.25], ["Co", "16e", 0.6253, 0.6253, 0.6253], ["Se", "16e", 0.3842, 0.3842, 0.3842], ["Se", "16e", 0.8632, 0.8632, 0.8632]], "relaxed_in": "r²SCAN", "starting_structure": "a guess, made by putting other elements into another crystal's structure, and relaxing or resizing it with learned potentials"}, "values": {"sites": {"Cu": {"Vzz_1e21_V_per_m2": 0.0}, "Ni": {"Vzz_1e21_V_per_m2": 0.0}, "Co": {"Vzz_1e21_V_per_m2": -2.41, "asymmetry": 0.0, "Vzz_axis": "along ⟨111⟩", "isotope": "59Co", "quadrupole_coupling_size_MHz": 24.5, "highest_NQR_line_MHz": 5.25}, "Se1": {"Vzz_1e21_V_per_m2": 0.93, "asymmetry": 0.0}, "Se2": {"Vzz_1e21_V_per_m2": 0.65, "asymmetry": 0.0}}}, "ground_state": {"method": "r²SCAN", "program": "dft", "energy_above_hull_meV_per_atom": 4, "magnetic_order": "none"}, "notes_on_the_results": {"notes": ["Among the atoms of Co, Vzz lies along 4 different directions.", "By Löwdin's projections, Co's d orbitals hold 7.84 electrons, and dxy + dx²−y² − (dxz + dyz)/2 − dz² is −0.07, with z along the axis of Vzz. These counts move charge from anions to cations, so they compare only between sites with like neighbours, and to about 0.03 electron. A positive imbalance makes Vzz more positive, but uneven p orbitals, which aren't counted, often outweigh it.", "At Se1 and Se2, a coarser mesh of k-points may change the gradient by up to a quarter, or by 0.04 × 10²¹ V/m² where it is small."]}, "run_times": {"this_property": ["r²SCAN single point with electric field gradients, 2 runs (14 atoms): 24 s (7×7×7 k-mesh) and 38 s (9×9×9 k-mesh) on 4 vCPUs (AMD EPYC).", "r²SCAN single point (14 atoms, 8×8×8 k-mesh): 55 s on 4 vCPUs (AMD EPYC).", "Together these used 7.8 vCPU-minutes."]}}